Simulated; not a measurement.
{"formula": "Ni2MnIn", "space_group": "I4/mmm", "property": "relaxed structure and formation energy", "method": {"name": "r²SCAN", "program": "dft", "known_error": "On magnetic metals in our tests, it missed measured formation enthalpies by 0.08 eV per atom and volumes by 2% on average. Its competing phases and elements may have used any of our builds. Put on one zero, their energies agreed within 0.13 meV per atom in nine of ten, but about one magnetic run in fifty ended in another state."}, "notes": ["A learned potential took the relaxation's first steps, and DFT finished it. No distortion of lower symmetry was looked for, except any that an order of spins or orbitals brings, so the crystal may be unstable against one.", "The hull is built from a list of measured and predicted phases of these elements, in the same method. Most of those were relaxed by a learned potential and then loosely by DFT, which in a few left the potential's cell as it was.", "In our tests the cohesive energies of 22 transition metals missed by 0.4 eV per atom on average, and a compound carries its elements' errors in proportion.", "The states at the Fermi level are averaged over about 0.1 eV.", "r²SCAN can give a metal moments that are too large, or that the real one lacks, and can choose the wrong order."], "values": {"formation_energy_eV_per_atom": -0.213, "energy_above_hull_meV_per_atom": 44, "cohesive_energy_eV_per_atom": 3.95, "band_gap_eV": 0.0, "states_at_fermi_level_per_eV_per_atom": 0.41, "unenhanced_sommerfeld_coefficient_mJ_per_K2_per_mol_of_atoms": 0.96, "density_g_per_cm3": 8.7, "volume_Å3_per_atom": 13.7, "magnetic_order": "ferromagnetic", "kind_of_order_is_decided_in_this_method": true, "net_moment_μB_per_formula_unit": 4.93, "dimensions_of_bonding": 3, "is_polar": false, "nearest_neighbours_Å": {"Ni–In": 2.62, "Ni–Mn": 2.62}, "neighbours": {"Ni": "4 Mn at 2.62 Å, 4 In at 2.62 Å and 4 Ni at 2.91 Å", "Mn": "8 Ni at 2.62 Å and 4 In at 2.91 Å", "In": "8 Ni at 2.62 Å and 4 Mn at 2.91 Å"}, "lowest_mixture_of_other_formulas": [{"formula": "NiIn", "space_group": "P6/mmm", "share_of_atoms": 0.5, "formation_energy_eV_per_atom": -0.222, "structure_is_from": "the Materials Project"}, {"formula": "MnNi", "space_group": "Pm-3m", "share_of_atoms": 0.5, "formation_energy_eV_per_atom": -0.292, "structure_is_from": "the Materials Project"}], "energy_above_that_mixture_meV_per_atom": 44}, "measured": ["Measured at an unlisted temperature, in space group Fm-3m: a = 6.075 Å (Buschow et al., Journal of Magnetism and Magnetic Materials 38, 1, 1983; COD 1537968). The relaxed volume is 2.3% smaller. The relaxed crystal is less symmetric than the measured one: its cell's shape differs by strains of up to 7.0%.", "The measured enthalpy of formation is −0.254 ± 0.021 eV per atom, by direct reaction calorimetry, for the crystal whose published structure has space group Fm-3m (Yin et al., Journal of Alloys and Compounds, 2015).", "The measured magnetic order of its Mn atoms is ferromagnetic, down to 5 K, by SQUID magnetometry, on a polycrystal, for the crystal whose published structure has space group Fm-3m (Priolkar et al., arXiv:1104.0297, 2011).", "The measured net moment is 4.4 μB per formula unit, for the crystal whose published structure has space group Fm-3m (quoted by Sakon et al., Materials, 2020).", "The measured Curie temperature of its Mn atoms is about 315 K, for the crystal whose published structure has space group Fm-3m (quoted by Bhobe et al., arXiv:0810.1850, 2008).", "The measured Weiss temperature is 319 K, for the crystal whose published structure has space group Fm-3m (quoted by Kanomata et al., Metals, 2025).", "A measured enthalpy of formation is usually for about 298 K, and from the elements in their standard states. It includes zero-point motion and the heat that the compound and its elements take up from 0 K, which a calculated formation energy leaves out.", "A real order can be non-collinear, or repeat over a longer distance than any of the few arrangements that are calculated.", "A measured moment includes the orbital part, which a calculation without spin–orbit coupling leaves out.", "Measured on Ni2MnIn (Fm-3m): formation enthalpy -97.99 kJ/mol (298 K, direct reaction calorimetry).", "Measured on Ni2MnIn (Fm-3m): formation enthalpy -98 kJ/mol (give or take 0.021, by direct reaction calorimetry).", "Measured on Ni2MnIn (Fm-3m): saturation moment per atom 1.085 μB (low-temperature magnetization).", "Measured on Ni2MnIn (L2_1, Fm-3m): saturation moment per atom 1.11 μB.", "Measured on MnNi2In (Fm-3m): saturation moment per atom 1.143 μB (low-temperature magnetization).", "Measured on MnInNi2 (Fm-3m): volume 13.96 Å³/atom (diffraction).", "Measured on MnInNi2 (Fm-3m): volume 14.01 Å³/atom (diffraction)."], "structure": {"cell": {"a": 4.117, "c": 6.463}, "sites": [["Ni", "4d", 0, 0.5, 0.25], ["Mn", "2a", 0, 0, 0], ["In", "2b", 0, 0, 0.5]], "relaxed_in": "r²SCAN", "before_relaxation": {"source": "a calculated one from the Alexandria database", "space_group": "I4/mmm", "cell": {"a": 4.054, "c": 6.763}, "sites": [["Ni", "4d", 0, 0.5, 0.25], ["Mn", "2a", 0, 0, 0], ["In", "2b", 0, 0, 0.5]]}}, "notes_on_the_results": {"notes": ["The formation energy is relative to ferromagnetic fcc Ni, antiferromagnetic δ-Mn (lower in r²SCAN than its usual form) and tetragonal In.", "Another structure of this formula, a measured one (COD 1537968) in space group Fm-3m, lies 5 meV per atom above the crystal, which counts as a tie, and has nearly the same volume.", "The relaxed crystal is itself among the listed phases, one built by analogy with a form of Ni₂MnGa."]}, "run_times": {"relaxation_and_ground_state": ["The learned potential PET-OMat, first guess at the structure, which DFT may not use (4 atoms): 9 s on 4 vCPUs (AMD EPYC).", "r²SCAN single point, 9 runs (spin-polarised): from 6 s (4 atoms, 200 k-points) to 31 s (16 atoms, 200 k-points, light settings) on 4 vCPUs, summing to 2.5 min.", "r²SCAN single point, 2 runs (spin-polarised, light settings): 6 s (8 atoms, 500 k-points) and 11 s (16 atoms, 216 k-points) on 16 vCPUs (AMD EPYC).", "r²SCAN relaxation (4 atoms, 9×9×9 k-mesh, spin-polarised, 6 steps): 23 s on 4 vCPUs (Intel Xeon).", "r²SCAN relaxation, 6 runs (spin-polarised): from 9 s (8 atoms, 360 k-points, 4 steps) to 32 s (8 atoms, 800 k-points, 6 steps) on 16 vCPUs (AMD EPYC), summing to 1.7 min.", "r²SCAN single point with band energies (4 atoms, 16×16×16 k-mesh, bands at 349 k-points, spin-polarised): 12 s on 16 vCPUs (AMD EPYC).", "Together these used 48 vCPU-minutes."]}}